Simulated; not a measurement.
{"title": "On chlorinated monoclinic HfO₂(-111), with 9.2 Cl per nm², one Hf atom takes 3 Me₂amd in exchange for the surface's halide", "sort": "ligand exchange", "process": "A model of a step in thermal atomic layer etching. Materials and reagents are varied systematically, so this pair needn't be a known or workable etch.", "surface": "chlorinated monoclinic HfO₂(-111), with 9.2 Cl per nm². The reacting atom is one of the top Hf atoms, chosen for its bonds to Cl. As prepared it has 4 O and 3 Cl as neighbours, of which no Cl is terminal. But the starting surface here is a rebuilt form that a search found, 0.76 eV below the prepared one in r²SCAN+rVV10, in which the Hf atom has already come out onto the surface, 3.2 Å from its site, and has 5 Cl and 1 O as neighbours. Some O and Cl have also changed sites.", "notation": "Each energy is that of its equation's right side less the left, so it's negative where energy is released. What isn't in square brackets is a gas. Me₂amd is N,N'-dimethylacetamidinate.", "series": [{"series": "On surfaces of HfO₂ that end in a halide, a metal atom takes 3 Me₂amd in exchange for the surface's halide", "what_changes": "the face or the site", "here": "chlorinated monoclinic HfO₂(-111), with 9.2 Cl per nm²"}, {"series": "On chlorinated monoclinic HfO₂(-111), with 9.2 Cl per nm², one Hf atom takes 3 of an anionic ligand in exchange for the surface's halide", "what_changes": "the ligand", "here": "Me₂amd"}, {"series": "On chlorinated monoclinic HfO₂(-111), with 9.2 Cl per nm², one Hf atom takes one Me₂amd after another", "what_changes": "their number", "here": 3}], "method": {"slab": "The slab was cut from the bulk crystal, with 3 trilayers, of which the lowest is held. Some of the top layer's O were each exchanged for two Cl, at places that were sought with the learned potential PET-MAD and ranked in r²SCAN+rVV10. Its back has the same ending, which is held too. For this record DFT relaxed all but the 42 held atoms of the slab's 120 (Hf₃₆O₆₀Cl₂₄), in a periodic cell of 11.87 by 12.09 Å at 114° (1.31 nm²) that is 30 Å high.", "dft": "Plane-wave PAW DFT in our DFT code, with a cutoff of 570 eV (around which the plane waves fade out), the Γ point alone, Gaussian smearing of 0.02 eV and a dipole correction. Each gas is one molecule in a box, at the same cutoff. Structures were converged on r²SCAN+rVV10's own forces, to 0.03 eV/Å unless a doubt says otherwise, by our optimiser, in which a learned potential only chooses the next point. Each energy is then a single point with a search for lower electronic states, magnetic ones included. The values in HSE06-D3(BJ), rev-vdW-DF2, RPBE and ωB97M-V are such single points on r²SCAN+rVV10's structures, and not those methods' own minima or saddles. RPBE has no dispersion term, so can put a state that dispersion binds, as it does a large adsorbed molecule, far too high.", "search": "Each changed surface was searched with the potential PET-MAD-S 1.6, learned from r²SCAN without spin, with D3(BJ) added, in 288 to 528 relaxations from random starts, short hot dynamics, ligands placed anew and hops of anions. Only forms in which every ligand is whole and bonded to the reacting atom, and no other metal atom has moved by over 1.6 Å, were counted. Those counts include a deeper search, from new starts and with more moves of anions, for the starting surface, the surface with 2 Me₂amd on its Hf atom and 2 Cl fewer, the surface with 3 Me₂amd on its Hf atom and 3 Cl fewer and the surface without its Hf atom and 4 Cl. The prepared surface stays the start unless DFT puts another form over 0.1 eV lower. The vacancy was also searched without the limit on moves, which gained 0.1 eV at most. More starts were then made from these states' forms and their relatives' (with other ligands, or more or fewer, on this slab or a like one), and most were first relaxed and ranked with a second learned potential. Such a start led DFT to the given form of [the starting surface] and [the surface with 2 Me₂amd on its Hf atom and 2 Cl fewer]. This record's counts and times leave out that ranking, and the starts that weren't kept. Molecules' shapes and spins were searched with the learned potential OrbMol-v2. DFT relaxed the lowest one or few of each, and its own lowest is given. A lower form may exist."}, "known_errors": ["This sort missed our check against the temperatures at which chlorosilanes and TiCl₄ begin to etch fluoride powders, which tests only an order. Over 17 cases, the energy of an atom's whole removal from one flat face in r²SCAN+rVV10 put 28 of 38 like pairs (74%) in the measured order, where the mark was 75% and chance gives 50%. Those cases rest on seven slabs, and no other ligand or sort of surface was tested.", "A search with twice the effort and another seed led DFT to a form of one of the changed surfaces over 0.1 eV lower in 11 of 46 repeated cases (by up to 1.33 eV). Those repeats were made without any deeper search. On halides, slabs with 1.5 to 2.1 times the atoms changed 12 cases' energies by 0.076 eV on average (2.1% of their mean size), and by at most 0.22. VASP, on the same structures and where it found the same total moments, changed 26 cases' energies by 0.035 eV on average (1.3% of their mean size), and by at most 0.18. A finer k-mesh changed 24 cases' energies by 0.007 eV on average (0.2% of their mean size), and by at most 0.08.", "With two or more ligands on the atom, one search alone can miss a far lower form. ", "Molecules and crystals passed our check of the changes between like cases, against measured or tabulated enthalpies, which include the vibrations that these energies lack. r²SCAN+rVV10's mean errors, with their shares of the enthalpies' mean size, were 0.17 eV (5%) for 19 sublimations of halides, 0.10 eV (9%) for 13 gaseous dimers and adducts, 0.31 eV (33%) for 9 gas reactions that each exchange two to four F for Cl (half of it from InF₃ alone) and 0.33 eV (35%) for 4 reactions that form gaseous acetylacetonates. In the first two groups its values mostly lie above the enthalpies. On r²SCAN+rVV10's structures the four shares were 4, 8, 50 and 52% in HSE06-D3(BJ); 11, 10, 39 and 46% in rev-vdW-DF2; 43, 42, 41 and 53% in RPBE; 4, 5, 35 and 24% in ωB97M-V.", "Energies are electronic ones, extrapolated to no smearing, with no zero-point, thermal or entropy terms and no spin–orbit coupling. They hold for this slab and coverage, and the slab's size wasn't varied for this case.", "These are differences between minima. No barrier was calculated, nor any decomposition of the ligands, and each gas is the one written molecule, though some would condense or form larger ones."], "doubts": ["Its Cl are crowded, as close as about 3 Å, so taking one off also releases strain."], "values": [{"quantity": "energy to take up the last ligand from its acid", "definition": "[the surface with 2 Me₂amd on its Hf atom and 2 Cl fewer] + H(Me₂amd) → [the surface with 3 Me₂amd on its Hf atom and 3 Cl fewer] + HCl", "eV": {"r²SCAN+rVV10": 0.69, "HSE06-D3(BJ)": 0.7, "rev-vdW-DF2": 0.51, "ωB97M-V": 0.77}}, {"quantity": "energy for the atom to leave with its ligands", "definition": "[the surface with 3 Me₂amd on its Hf atom and 3 Cl fewer] → [the surface without its Hf atom and 4 Cl] + HfCl(Me₂amd)₃", "eV": {"r²SCAN+rVV10": 2.02, "HSE06-D3(BJ)": 2.32, "rev-vdW-DF2": 1.71, "ωB97M-V": 2.31}}, {"quantity": "energy for the atom to leave as its plain halide", "definition": "[the starting surface] → [the surface without its Hf atom and 4 Cl] + HfCl₄", "eV": {"r²SCAN+rVV10": 2.27, "HSE06-D3(BJ)": 2.53, "rev-vdW-DF2": 1.85, "RPBE": 0.02, "ωB97M-V": 2.51}, "agreement": "The 4 methods with dispersion agree on the sign, and span 0.68 eV, or 30% of r²SCAN+rVV10's value."}, {"quantity": "energy of the whole removal from this site", "definition": "[the starting surface] + 3 H(Me₂amd) → [the surface without its Hf atom and 4 Cl] + HfCl(Me₂amd)₃ + 3 HCl", "eV": {"r²SCAN+rVV10": 2.75, "HSE06-D3(BJ)": 3.07, "rev-vdW-DF2": 2.35, "RPBE": 1.64, "ωB97M-V": 2.81}, "agreement": "The 4 methods with dispersion agree on the sign, and span 0.72 eV, or 26% of r²SCAN+rVV10's value. RPBE, without dispersion, has the same sign as r²SCAN+rVV10."}], "notes": ["With 2 Me₂amd, 1 of the surface's own Cl has gone to a new site, and that state's energy includes this, on which the methods can differ much.", "With 3 Me₂amd, 1 of the surface's own O has changed site. That state's energy includes this, on which the methods can differ much.", "With 3 Me₂amd, the Hf atom has moved 4.5 Å from its place in the rebuilt surface, and is already partly removed.", "Around the vacancy, 1 of the surface's own O has changed site. That state's energy includes this, on which the methods can differ much."], "states": {"about": "All of these are r²SCAN+rVV10's, unless a key names another method. An atom's number is its place in the cell, and a bonded neighbour is any atom within about 1.3 times the sum of the covalent radii. A slab's gap and edges are those of the whole thin slab at its k-points, surface states and underside included, so they aren't the material's own. Where a molecule has no bound empty level, its LUMO is a state of its box. The dipole is the whole cell's, and is positive where its positive end is on top. Numbers differ from state to state. Positions are those of the reacting atom, its ligands and their bonded neighbours, or of the atoms around a vacancy, with the vacuum along +z.", "each": [{"state": "the starting surface", "formula": "Hf₃₆O₆₀Cl₂₄", "other_starts_relaxed_by_dft_lie_higher_by_eV": [0.72, 0.72, 0.75, 0.76], "bonded_neighbours_Å": {"Hf107": "O104 2.06, Cl109 2.29, Cl110 2.34, Cl120 2.50, Cl114 2.52, Cl116 2.86"}, "bonds_that_tie_it_to_the_surface_Å": {"Hf107": [2.06, 2.5, 2.52, 2.86]}, "bader_charges_e": {"Hf107": 2.5}, "gap_eV": {"r²SCAN+rVV10": 3.55, "HSE06-D3(BJ)": 4.51}, "band_edges_from_the_vacuum_eV": {"r²SCAN+rVV10": {"highest_filled": -7.9, "lowest_empty": -4.36}, "HSE06-D3(BJ)": {"highest_filled": -8.5, "lowest_empty": -4.0}}, "dipole_e_Å": -0.1, "positions_Å": "O104 6.71 9.08 15.71; Hf107 6.29 8.54 17.65; Cl109 7.94 8.76 19.23; Cl110 4.61 7.65 19.00; Cl114 7.03 6.25 16.92; Cl116 3.93 8.69 16.04; Cl120 5.54 10.93 17.63"}, {"state": "the surface with 2 Me₂amd on its Hf atom and 2 Cl fewer", "formula": "Hf₃₆C₈H₁₈N₄O₆₀Cl₂₂", "other_starts_relaxed_by_dft_lie_higher_by_eV": [0.23, 0.3, 0.47, 2.21, 2.22, 2.62, 2.62], "bonded_neighbours_Å": {"Hf107": "O104 2.14, N134 2.15, N123 2.17, N138 2.22, N119 2.25, C136 2.63, C121 2.67, Cl118 2.66, Cl113 2.73"}, "bonds_that_tie_it_to_the_surface_Å": {"Hf107": [2.14, 2.66, 2.73]}, "ligands'_bonds_to_metal_atoms_Å": ["Me₂amd: N119–Hf107 2.25, C121–Hf107 2.67, N123–Hf107 2.17", "Me₂amd: N134–Hf107 2.15, C136–Hf107 2.63, N138–Hf107 2.22"], "rise_from_its_starting_place_Å": 0.29, "bader_charges_e": {"Hf107": 2.6, "N119": -1.34, "N123": -1.34, "N134": -1.34, "N138": -1.35, "sum over the ligands": -1.1}, "gap_eV": {"r²SCAN+rVV10": 2.45, "HSE06-D3(BJ)": 3.39}, "dipole_e_Å": 1.35}, {"state": "the surface with 3 Me₂amd on its Hf atom and 3 Cl fewer", "formula": "Hf₃₆C₁₂H₂₇N₆O₆₀Cl₂₁", "other_starts_relaxed_by_dft_lie_higher_by_eV": [0.1, 0.27, 2.22, 2.53, 2.54, 2.68], "bonded_neighbours_Å": {"Hf107": "N133 2.16, N118 2.18, N152 2.22, N122 2.24, N148 2.24, N137 2.33, C150 2.65, C120 2.66, C135 2.70, Cl109 2.71, Cl114 2.79"}, "bonds_that_tie_it_to_the_surface_Å": {"Hf107": [2.71, 2.79]}, "ligands'_bonds_to_metal_atoms_Å": ["Me₂amd: N118–Hf107 2.18, C120–Hf107 2.66, N122–Hf107 2.24", "Me₂amd: N133–Hf107 2.16, C135–Hf107 2.70, N137–Hf107 2.33", "Me₂amd: N148–Hf107 2.24, C150–Hf107 2.65, N152–Hf107 2.22"], "rise_from_its_starting_place_Å": 1.46, "bader_charges_e": {"Hf107": 2.59, "N118": -1.34, "N122": -1.34, "N133": -1.33, "N137": -1.33, "N148": -1.33, "N152": -1.32, "sum over the ligands": -1.79}, "gap_eV": {"r²SCAN+rVV10": 2.14, "HSE06-D3(BJ)": 3.06}, "band_edges_from_the_vacuum_eV": {"r²SCAN+rVV10": {"highest_filled": -4.3, "lowest_empty": -2.16}, "HSE06-D3(BJ)": {"highest_filled": -4.84, "lowest_empty": -1.78}}, "dipole_e_Å": 1.49, "positions_Å": "Hf107 6.88 4.30 19.11; Cl109 7.00 5.91 16.93; Cl114 8.01 2.80 17.04; N118 9.01 4.61 19.49; C119 10.27 3.91 19.49; C120 8.87 5.84 20.00; C121 9.98 6.63 20.61; N122 7.61 6.25 19.95; C123 7.22 7.58 20.30; H124 10.11 2.92 19.05; H125 11.03 4.43 18.90; H126 10.66 3.75 20.50; H127 9.80 6.74 21.68; H128 10.02 7.63 20.17; H129 10.94 6.15 20.45; H130 7.11 8.22 19.41; H131 6.25 7.57 20.81; H132 7.94 8.07 20.97; N133 6.50 3.81 21.18; C134 6.10 4.51 22.37; C135 7.00 2.57 21.18; C136 7.10 1.70 22.39; N137 7.37 2.19 19.98; C138 7.88 0.87 19.73; H139 5.65 5.46 22.08; H140 5.35 3.96 22.96; H141 6.95 4.74 23.04; H142 8.07 1.20 22.42; H143 6.34 0.91 22.35; H144 6.95 2.26 23.31; H145 8.02 0.72 18.66; H146 8.86 0.69 20.22; H147 7.20 0.08 20.08; N148 4.88 5.30 19.12; C149 4.17 6.52 19.40; C150 4.24 4.15 18.96; C151 2.80 3.95 19.29; N152 5.06 3.20 18.48; C153 4.69 1.80 18.55; H154 4.05 6.70 20.48; H155 3.18 6.53 18.95; H156 4.73 7.36 18.99; H157 2.51 2.90 19.23; H158 2.59 4.33 20.29; H159 2.17 4.51 18.59; H160 3.76 1.59 18.01; H161 4.58 1.44 19.58; H162 5.48 1.21 18.09"}, {"state": "H(Me₂amd)", "formula": "C₄H₁₀N₂", "other_starts_relaxed_by_dft_lie_higher_by_eV": [0.05], "bonded_neighbours_Å": {"H1": "N2 1.00"}, "bader_charges_e": {"H1": 0.39, "N6": -1.24}}, {"state": "HCl", "formula": "HCl", "bonded_neighbours_Å": {"H1": "Cl2 1.28"}, "bader_charges_e": {"H1": 0.29, "Cl2": -0.29}}, {"state": "the surface without its Hf atom and 4 Cl", "formula": "Hf₃₅O₆₀Cl₂₀", "other_starts_relaxed_by_dft_lie_higher_by_eV": [0.0, 0.34, 0.34, 0.5], "bonded_neighbours_Å": {"Cl115": "Hf94 2.48, Hf101 2.60", "O104": "Hf88 1.93, Hf101 1.98", "Hf101": "O104 1.98, O98 1.98, O77 2.00, O93 2.15, O87 2.29, Cl115 2.60", "Hf94": "O99 2.06, O85 2.11, O82 2.12, O93 2.16, O73 2.22, Cl115 2.48, Cl111 2.68", "Cl108": "Hf59 2.53, Hf89 2.55", "Cl109": "Hf95 2.54, Hf100 2.62", "Hf89": "O105 2.04, O80 2.05, O85 2.20, O83 2.25, O71 2.34, Cl114 2.38, Cl108 2.55", "Hf88": "O104 1.93, O84 2.08, O92 2.14, O79 2.20, O72 2.24, O87 2.26, Cl113 2.69"}, "gap_eV": {"r²SCAN+rVV10": 3.48, "HSE06-D3(BJ)": 4.45}, "dipole_e_Å": 0.34, "positions_Å": "Hf88 2.24 9.04 14.48; Hf89 7.80 5.41 14.71; Hf94 8.46 9.37 14.71; Hf101 5.12 10.62 14.81; O104 3.85 9.27 15.52; Cl108 5.81 6.82 13.96; Cl109 3.71 5.14 16.27; Cl115 6.57 9.03 16.29"}, {"state": "HfCl(Me₂amd)₃", "formula": "HfC₁₂H₂₇N₆Cl", "other_starts_relaxed_by_dft_lie_higher_by_eV": [0.07], "bonded_neighbours_Å": {"Hf1": "N7 2.19, N18 2.20, N33 2.22, N37 2.23, N22 2.24, N3 2.27, Cl2 2.45, C35 2.61, C5 2.66, C20 2.66"}, "bader_charges_e": {"Hf1": 2.57, "Cl2": -0.73, "N3": -1.32, "N7": -1.33, "N18": -1.31, "N22": -1.33, "N33": -1.3, "N37": -1.33}, "homo_lumo_gap_eV": {"r²SCAN+rVV10": 3.87, "HSE06-D3(BJ)": 4.65}, "positions_Å": "Hf1 10.39 10.07 10.20; Cl2 8.83 8.33 9.48; N3 8.66 11.51 9.95; C4 7.24 11.52 10.21; C5 9.19 12.04 8.87; C6 8.47 12.89 7.87; N7 10.48 11.70 8.73; C8 11.30 12.22 7.67; H9 6.83 12.54 10.25; H10 6.67 10.96 9.46; H11 7.06 11.05 11.17; H12 8.33 12.32 6.95; H13 7.50 13.20 8.24; H14 9.06 13.77 7.62; H15 11.48 13.30 7.78; H16 10.87 12.05 6.67; H17 12.27 11.72 7.70; N18 11.03 11.52 11.73; C19 11.54 12.86 11.80; C20 10.21 11.04 12.67; C21 9.96 11.75 13.97; N22 9.63 9.91 12.30; C23 8.75 9.14 13.13; H24 10.75 13.61 11.65; H25 12.03 13.08 12.75; H26 12.27 13.00 11.00; H27 10.90 12.00 14.45; H28 9.36 11.14 14.64; H29 9.43 12.69 13.77; H30 8.33 8.33 12.54; H31 9.26 8.70 13.99; H32 7.91 9.74 13.52; N33 11.91 9.15 8.87; C34 11.88 8.77 7.47; C35 12.20 8.24 9.80; C36 12.66 6.85 9.47; N37 11.91 8.66 11.02; C38 12.06 7.84 12.19; H39 12.88 8.54 7.09; H40 11.23 7.91 7.29; H41 11.49 9.60 6.89; H42 13.11 6.36 10.33; H43 11.79 6.26 9.16; H44 13.36 6.86 8.64; H45 13.08 7.45 12.29; H46 11.37 6.99 12.20; H47 11.85 8.45 13.07"}, {"state": "HfCl₄", "formula": "HfCl₄", "bonded_neighbours_Å": {"Hf1": "Cl5 2.30, Cl4 2.30, Cl2 2.30, Cl3 2.30"}, "bader_charges_e": {"Hf1": 2.39, "Cl5": -0.6}}]}, "run_times": ["r²SCAN+rVV10 relaxation in our DFT code, with the learned potential PET-MAD choosing the steps, 32 runs (115 to 162 atoms): 49 to 665 s each on 16 vCPUs (AMD EPYC, AMD EPYC 9755, Intel Xeon, Intel Xeon Platinum 8488C).", "r²SCAN+rVV10 single point in our DFT code, with a search for lower electronic states, 32 runs (115 to 162 atoms): 109 to 421 s each on 16 vCPUs (AMD EPYC, AMD EPYC 9755, Intel Xeon).", "search for low forms with the learned potential PET-MAD and D3(BJ), 8 runs (115 to 162 atoms): 1,187 to 3,925 s each on 16 vCPUs (AMD EPYC, Intel Xeon).", "search for low forms with the learned potential PET-MAD and D3(BJ), 3 runs (115 to 120 atoms): 1,703 to 2,134 s each on 32 vCPUs (AMD EPYC, Intel Xeon).", "rev-vdW-DF2 single point in our DFT code, with a search for lower electronic states, 5 runs (115 to 162 atoms): 59 to 219 s each on 16 vCPUs (AMD EPYC, AMD EPYC 9755, Intel Xeon).", "RPBE single point in our DFT code, with a search for lower electronic states, 5 runs (115 to 162 atoms): 42 to 152 s each on 16 vCPUs (AMD EPYC, AMD EPYC 9755, Intel Xeon).", "HSE06-D3(BJ) single point in our DFT code, with a search for lower electronic states, 2 runs (120 to 148 atoms): 22 to 35 s each on one H100.", "ωB97M-V single point in our DFT code, with a search for lower electronic states, 3 runs (120 to 162 atoms): 67 to 79 s each on one H100.", "HSE06-D3(BJ) single point in our DFT code, with a search for lower electronic states, 2 runs (115 to 162 atoms): 547 to 925 s each on 16 vCPUs (AMD EPYC).", "search for a molecule's low forms with the learned potential OrbMol-v2, 4 runs (2 to 47 atoms): 9 to 559 s each on 8 vCPUs (AMD EPYC, Intel Xeon).", "r²SCAN+rVV10 relaxation of a molecule in our DFT code, with the learned potential OrbMol-v2 choosing the steps, 6 runs (2 to 47 atoms): 13 to 300 s each on 16 vCPUs (AMD EPYC, Intel Xeon).", "r²SCAN+rVV10 single point of a molecule in our DFT code, with a search for lower electronic states, 4 runs (2 to 16 atoms): 37 to 47 s each on 8 vCPUs (AMD EPYC).", "rev-vdW-DF2 single point of a molecule in our DFT code, with a search for lower electronic states, 3 runs (2 to 16 atoms): 21 to 47 s each on 8 vCPUs (AMD EPYC).", "RPBE single point of a molecule in our DFT code, with a search for lower electronic states, 3 runs (2 to 16 atoms): 9 to 29 s each on 8 vCPUs (AMD EPYC).", "HSE06-D3(BJ) single point of a molecule in our DFT code, with a search for lower electronic states, 2 runs (16 to 47 atoms): 27 to 533 s each on 16 vCPUs (AMD EPYC, Intel Xeon).", "ωB97M-V single point of a molecule in our DFT code, with a search for lower electronic states (16 atoms): 129 s on 16 vCPUs (AMD EPYC).", "HSE06-D3(BJ) single point of a molecule in our DFT code, with a search for lower electronic states (2 atoms): 17 s on 8 vCPUs (AMD EPYC).", "ωB97M-V single point of a molecule in our DFT code, with a search for lower electronic states (2 atoms): 60 s on 8 vCPUs (AMD EPYC).", "HSE06-D3(BJ) single point in our DFT code, with a search for lower electronic states (115 atoms): 23 s on one H200.", "ωB97M-V single point in our DFT code, with a search for lower electronic states (115 atoms): 60 s on one H200.", "r²SCAN+rVV10 single point of a molecule in our DFT code, with a search for lower electronic states, 2 runs (47 atoms): 109 to 310 s each on 16 vCPUs (AMD EPYC, Intel Xeon).", "rev-vdW-DF2 single point of a molecule in our DFT code, with a search for lower electronic states (47 atoms): 104 s on 16 vCPUs (Intel Xeon).", "RPBE single point of a molecule in our DFT code, with a search for lower electronic states (47 atoms): 140 s on 16 vCPUs (Intel Xeon).", "a run of our DFT code that needed more memory (47 atoms): 306 s on 16 vCPUs (Intel Xeon).", "ωB97M-V single point of a molecule in our DFT code, with a search for lower electronic states (47 atoms): 104 s on one H100.", "HSE06-D3(BJ) single point of a molecule in our DFT code, with a search for lower electronic states (5 atoms): 12 s on one H100.", "ωB97M-V single point of a molecule in our DFT code, with a search for lower electronic states (5 atoms): 16 s on one H200.", "ωB97M-V single point in our DFT code, with a search for lower electronic states (115 atoms): 2,744 s on 16 vCPUs (AMD EPYC)."]}